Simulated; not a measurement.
{"formula": "Sr5Ca2", "space_group": "C2/m", "property": "relaxed structure and formation energy", "method": {"name": "r²SCAN", "program": "dft", "known_error": "On alloys and other crystals with few anions or none in our tests, it missed measured formation enthalpies by 0.05 eV per atom and volumes by 1.5% on average. Its competing phases and elements may have used any of our builds. Put on one zero, their energies agreed within 0.13 meV per atom in nine of ten, but about one magnetic run in fifty ended in another state."}, "notes": ["A learned potential took the relaxation's first steps, and DFT finished it. No distortion of lower symmetry was looked for, except any that an order of spins or orbitals brings, so the crystal may be unstable against one.", "The hull is built from a list of measured and predicted phases of these elements, in the same method. Most of those were relaxed by a learned potential and then loosely by DFT, which in a few left the potential's cell as it was.", "The states at the Fermi level are averaged over about 0.1 eV.", "A label such as Sr1 counts that element's sites, in the structure's order.", "The formation energy is relative to fcc Sr (ferromagnetic in r²SCAN, unlike the real metal; the moments lower that metal by about 8 meV per Sr atom) and fcc Ca.", "Our list of phases has no other structure of this formula, so none was compared."], "caution": "Some of these results are doubtful; see the notes after them.", "structure": {"cell": {"a": 13.336, "b": 5.924, "c": 9.414, "beta": 97.91}, "sites": [["Sr", "2a", 0, 0, 0], ["Sr", "4i", 0.1404, 0, 0.4293], ["Sr", "4i", 0.286, 0, 0.8572], ["Ca", "4i", 0.4285, 0, 0.29]], "relaxed_in": "r²SCAN", "before_relaxation": {"source": "a calculated one from the Alexandria database", "space_group": "C2/m", "cell": {"a": 13.149, "b": 5.89, "c": 9.29, "beta": 98.29}, "sites": [["Sr", "2a", 0, 0, 0], ["Sr", "4i", 0.1406, 0, 0.4293], ["Sr", "4i", 0.2862, 0, 0.8572], ["Ca", "4i", 0.4284, 0, 0.2899]]}}, "values": {"formation_energy_eV_per_atom": 0.016, "energy_above_hull_meV_per_atom": 25, "cohesive_energy_eV_per_atom": 1.86, "band_gap_eV": 0.0, "states_at_fermi_level_per_eV_per_atom": 0.9, "unenhanced_sommerfeld_coefficient_mJ_per_K2_per_mol_of_atoms": 2.12, "density_g_per_cm3": 2.34, "volume_Å3_per_atom": 52.62, "magnetic_order": "ferromagnetic", "kind_of_order_is_decided_in_this_method": false, "net_moment_μB_per_formula_unit": 1.15, "dimensions_of_bonding": 3, "is_polar": false, "nearest_neighbours_Å": {"Sr–Sr": 4.14, "Ca–Ca": 4.15}, "neighbours": {"Sr1": "8 Sr (4 at 4.20 and 4 at 4.21 Å) and 4 Ca at 4.23 Å [cuboctahedron]", "Sr2": "7 Sr at 4.14 to 4.24 Å and 5 Ca (2 at 4.16, 2 at 4.18 and 1 at 4.23 Å) [cuboctahedron]", "Sr3": "8 Sr (4 at 4.20, 3 at 4.21 and 1 at 4.22 Å) and 4 Ca (2 at 4.22, 1 at 4.23 and 1 at 4.25 Å) [cuboctahedron]", "Ca": "1 Ca at 4.15 Å and 11 Sr at 4.16 to 4.25 Å [cuboctahedron]"}, "lowest_mixture_of_other_formulas": [{"formula": "Sr2Ca", "space_group": "P-3m1", "share_of_atoms": 0.857, "formation_energy_eV_per_atom": -0.01, "structure_is_from": "our own calculations"}, {"formula": "Sr", "share_of_atoms": 0.143}], "energy_above_that_mixture_meV_per_atom": 25}, "notes_on_the_results": {"notes": ["The relaxed crystal is itself among the listed phases, one from Alexandria.", "The magnetic order is undecided, since the lowest states are too close to rank with confidence. DFT often gives a metal weak moments that the real one lacks, so this one's may not be real."]}, "run_times": {"relaxation_and_ground_state": ["The learned potential PET-MAD, first guess at the structure, which DFT may not use (7 atoms): 12 s on 4 vCPUs (AMD EPYC).", "r²SCAN single point, 9 runs (7 atoms): from 9 s (100 k-points, light settings) to 61 s (100 k-points, spin-polarised, light settings) on 4 vCPUs (AMD EPYC), summing to 5.7 min.", "r²SCAN relaxation, 3 runs (7 atoms): from 23 s (240 k-points, 6 steps) to 80 s (240 k-points, spin-polarised, 5 steps) on 16 vCPUs (AMD EPYC), summing to 2.9 min.", "r²SCAN single point with band energies (7 atoms, 240 k-points, bands at 164 k-points, spin-polarised): 59 s on 16 vCPUs (AMD EPYC).", "Together these used 85 vCPU-minutes."]}}